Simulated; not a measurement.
{"formula": "CoPS", "space_group": "Pmn2_1", "property": "effective masses", "method": {"name": "r²SCAN without spin–orbit coupling or phonons, as the bare bands' conductivity masses, averaged over each edge's carriers at 300 K", "program": "The DFT code and BoltzTraP2 26.3.1", "known_error": "We have no test on the edges of a gap that may lie between d levels, whose masses depend strongly on the functional."}, "notes": ["A carrier's mass is the harmonic mean over directions.", "The distance to the next band is the least at one k-point, among the states within 0.1 eV of the edge.", "Coordinates of k are in the reciprocal axes of the conventional cell."], "caution": "Some of these results are doubtful; see the notes after them.", "values": {"electron_mass_mₑ": 0.81, "electron_masses_by_direction_mₑ": {"along c": 0.75, "along b": 0.77, "along a": 0.96}, "electron_density_of_states_mass_mₑ": 1.4, "effective_density_of_conduction_states_at_300_K_per_cm3": 4.2e+19, "conduction_bottom_at": "zone-boundary point k = (0.5, 0, 0.5)", "distance_to_the_next_conduction_band_eV": 0.0, "hole_mass_mₑ": 0.43, "hole_masses_by_direction_mₑ": {"along a": 0.34, "along b": 0.37, "along c": 0.73}, "hole_density_of_states_mass_mₑ": 0.68, "effective_density_of_valence_states_at_300_K_per_cm3": 1.4e+19, "valence_top_at": "near k = (0, 0.4, 0)", "distance_to_the_next_valence_band_eV": 0.68}, "structure": {"cell": {"a": 3.373, "b": 4.44, "c": 5.39}, "sites": [["Co", "2a", 0, 0.2449, 0], ["P", "2a", 0, 0.0481, 0.3783], ["S", "2a", 0, 0.4422, 0.6183]], "relaxed_in": "r²SCAN", "starting_structure": "a calculated one from the Alexandria database"}, "ground_state": {"method": "r²SCAN", "program": "dft", "energy_above_hull_meV_per_atom": 0, "magnetic_order": "none"}, "notes_on_the_results": {"notes": ["Two bands meet at the conduction bottom, to within 5 meV.", "The gap of these bands, 0.38 eV, is well under HSE06's with spin–orbit coupling, 1.15, but HSE06 can overstate the gaps of such compounds, so either may be the nearer.", "The remaining notes are on the crystal's structure and ground state.", "In r²SCAN, a gap as narrow as this crystal's is often half the real one, or less."]}, "run_times": {"this_property": ["r²SCAN single point with band energies, 6 runs (6 atoms, 280 k-points): from 5 s (bands at 1 k-point) to 12 s (bands at 320 k-points) on 4 vCPUs (AMD EPYC), summing to 52 s.", "BoltzTraP2, band interpolation and Boltzmann transport (6 atoms, 3 bands, 612 irreducible k-points): 8 s on 4 vCPUs (AMD EPYC).", "Together these used 4.0 vCPU-minutes."]}}